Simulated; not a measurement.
{"series": "A free film of a compound in the phase monoclinic (P2₁/c) with (001) faces, 6 layers of cations thick, at its crystal's own lattice, with 2 × (NH3 taken up) on each face of the cell", "what_changes": "the compound", "about": "These values are gathered from the members' own records, and the series may have further members that aren't given here. A pair of members is compared in the methods that have both. The methods disagree on it if two put it in opposite orders, each by more than any stated margin, and it's otherwise too close to tell if one is within that margin. Signs are counted likewise. A percentage is null where the mean size is within the margin. Agreement between methods doesn't show that they're right.", "quantities": [{"quantity": "the mean surface energy of its two faces, against free NH3 at 0 K, in J/m²", "methods_and_checks": ["Single points, in VASP unless another code is named, on r²SCAN+rVV10 structures that the learned potential PET-MAD searched, at 0 K with static nuclei. One-shot HSE06 is HSE06's energy and levels on r²SCAN+rVV10's orbitals, without self-consistency. r²SCAN+rVV10's adsorption energies of water, with no vibrations, against 10 heats measured on oxides' powders: 39% off on average (our mark is 25%), and 10 are too large in size; the changes between them are 59% off (mark 50%), and 26 of 33 go the right way. This missed our marks. r²SCAN+rVV10's adsorption energies of water and ammonia, with no vibrations, against 6 from thermal desorption off single faces of TiO2 and MgO: 24% off on average (our mark is 25%), and 5 are too large in size; the changes between them are 40% off (mark 50%), and 6 of 6 go the right way. This met our marks. r²SCAN+rVV10's surface energies with water, against 7 measured on powders: 62% off on average (our mark is 25%), and 0 are too large in size; the changes between them are 92% off (mark 50%), and 13 of 17 go the right way. This missed our marks. A search with twice the effort, from another seed, found a lower form, by over 0.02 J/m², in 3 of 34 films with an ending or moved ions that keep their phase. The largest gain was 0.09 J/m², or 8% of their mean surface energy. The records give the forms so found, but a film with no such start may have missed as much."], "members": [{"member": "HfO2", "note": "The first empty level of the film lies so near the vacuum's that it may be a state of the vacuum.", "r²SCAN+rVV10": 0.452, "r²SCAN": 0.442, "PBEsol": 0.313, "LDA": 0.034, "one-shot HSE06": 0.518, "HSE06": 0.512}, {"member": "ZrO2", "note": "The first empty level of the film lies so near the vacuum's that it may be a state of the vacuum.", "r²SCAN+rVV10": 0.418, "r²SCAN": 0.412, "PBEsol": 0.304, "LDA": 0.045, "one-shot HSE06": 0.492, "HSE06": 0.487}, {"member": "Hf0.5Zr0.5O2", "note": "The first empty level of the film lies so near the vacuum's that it may be a state of the vacuum.", "r²SCAN+rVV10": 0.434, "r²SCAN": 0.425, "PBEsol": 0.308, "LDA": 0.039, "one-shot HSE06": 0.504, "HSE06": 0.498}], "agreement": {"margin": 0.02, "all methods": {"on_each_member's_sign": {"agree": 3, "disagree": 0}, "on_each_pair's_order": {"agree": 0, "disagree": 0, "too_close_to_tell": 3}}, "r²SCAN against r²SCAN+rVV10": {"on_each_member's_sign": {"agree": 3, "disagree": 0}, "on_each_pair's_order": {"agree": 1, "disagree": 0, "too_close_to_tell": 2}, "mean_difference": -0.00833, "mean_absolute_difference_as_percent_of_the_mean_size": 1.9, "mean_absolute_difference_in_changes_between_members_as_percent_of_their_mean_size": 11.8}, "PBEsol against r²SCAN+rVV10": {"on_each_member's_sign": {"agree": 3, "disagree": 0}, "on_each_pair's_order": {"agree": 0, "disagree": 0, "too_close_to_tell": 3}, "mean_difference": -0.126, "mean_absolute_difference_as_percent_of_the_mean_size": 29.1, "mean_absolute_difference_in_changes_between_members_as_percent_of_their_mean_size": 73.5}, "LDA against r²SCAN+rVV10": {"on_each_member's_sign": {"agree": 3, "disagree": 0}, "on_each_pair's_order": {"agree": 0, "disagree": 0, "too_close_to_tell": 3}, "mean_difference": -0.395, "mean_absolute_difference_as_percent_of_the_mean_size": 91.0, "mean_absolute_difference_in_changes_between_members_as_percent_of_their_mean_size": 132.4}, "one-shot HSE06 against r²SCAN+rVV10": {"on_each_member's_sign": {"agree": 3, "disagree": 0}, "on_each_pair's_order": {"agree": 1, "disagree": 0, "too_close_to_tell": 2}, "mean_difference": 0.07, "mean_absolute_difference_as_percent_of_the_mean_size": 16.1, "mean_absolute_difference_in_changes_between_members_as_percent_of_their_mean_size": 23.5}, "HSE06 against r²SCAN+rVV10": {"on_each_member's_sign": {"agree": 3, "disagree": 0}, "on_each_pair's_order": {"agree": 1, "disagree": 0, "too_close_to_tell": 2}, "mean_difference": 0.0643, "mean_absolute_difference_as_percent_of_the_mean_size": 14.8, "mean_absolute_difference_in_changes_between_members_as_percent_of_their_mean_size": 26.5}}}, {"quantity": "the film's energy over the compound's usual crystal, against free NH3 at 0 K, in meV per cation", "methods_and_checks": ["Single points, in VASP unless another code is named, on r²SCAN+rVV10 structures that the learned potential PET-MAD searched, at 0 K with static nuclei. One-shot HSE06 is HSE06's energy and levels on r²SCAN+rVV10's orbitals, without self-consistency. r²SCAN+rVV10's adsorption energies of water, with no vibrations, against 10 heats measured on oxides' powders: 39% off on average (our mark is 25%), and 10 are too large in size; the changes between them are 59% off (mark 50%), and 26 of 33 go the right way. This missed our marks. r²SCAN+rVV10's adsorption energies of water and ammonia, with no vibrations, against 6 from thermal desorption off single faces of TiO2 and MgO: 24% off on average (our mark is 25%), and 5 are too large in size; the changes between them are 40% off (mark 50%), and 6 of 6 go the right way. This met our marks. r²SCAN+rVV10's surface energies with water, against 7 measured on powders: 62% off on average (our mark is 25%), and 0 are too large in size; the changes between them are 92% off (mark 50%), and 13 of 17 go the right way. This missed our marks. A search with twice the effort, from another seed, found a lower form, by over 0.02 J/m², in 3 of 34 films with an ending or moved ions that keep their phase. The largest gain was 0.09 J/m², or 8% of their mean surface energy. The records give the forms so found, but a film with no such start may have missed as much."], "members": [{"member": "HfO2", "note": "The first empty level of the film lies so near the vacuum's that it may be a state of the vacuum.", "r²SCAN+rVV10": 124.0, "r²SCAN": 121.1, "PBEsol": 85.8, "LDA": 9.3, "one-shot HSE06": 142.2, "HSE06": 140.4}, {"member": "ZrO2", "note": "The first empty level of the film lies so near the vacuum's that it may be a state of the vacuum.", "r²SCAN+rVV10": 116.8, "r²SCAN": 115.0, "PBEsol": 84.9, "LDA": 12.6, "one-shot HSE06": 137.4, "HSE06": 136.0}, {"member": "Hf0.5Zr0.5O2", "note": "The first empty level of the film lies so near the vacuum's that it may be a state of the vacuum.", "r²SCAN+rVV10": 120.5, "r²SCAN": 118.0, "PBEsol": 85.2, "LDA": 11.0, "one-shot HSE06": 139.6, "HSE06": 137.9}], "agreement": {"margin": 3.0, "all methods": {"on_each_member's_sign": {"agree": 3, "disagree": 0}, "on_each_pair's_order": {"agree": 0, "disagree": 1, "too_close_to_tell": 2}}, "r²SCAN against r²SCAN+rVV10": {"on_each_member's_sign": {"agree": 3, "disagree": 0}, "on_each_pair's_order": {"agree": 2, "disagree": 0, "too_close_to_tell": 1}, "mean_difference": -2.4, "mean_absolute_difference_as_percent_of_the_mean_size": 2.0, "mean_absolute_difference_in_changes_between_members_as_percent_of_their_mean_size": 15.3}, "PBEsol against r²SCAN+rVV10": {"on_each_member's_sign": {"agree": 3, "disagree": 0}, "on_each_pair's_order": {"agree": 0, "disagree": 0, "too_close_to_tell": 3}, "mean_difference": -35.1, "mean_absolute_difference_as_percent_of_the_mean_size": 29.2, "mean_absolute_difference_in_changes_between_members_as_percent_of_their_mean_size": 87.5}, "LDA against r²SCAN+rVV10": {"on_each_member's_sign": {"agree": 3, "disagree": 0}, "on_each_pair's_order": {"agree": 0, "disagree": 1, "too_close_to_tell": 2}, "mean_difference": -109.0, "mean_absolute_difference_as_percent_of_the_mean_size": 90.9, "mean_absolute_difference_in_changes_between_members_as_percent_of_their_mean_size": 145.8}, "one-shot HSE06 against r²SCAN+rVV10": {"on_each_member's_sign": {"agree": 3, "disagree": 0}, "on_each_pair's_order": {"agree": 1, "disagree": 0, "too_close_to_tell": 2}, "mean_difference": 19.3, "mean_absolute_difference_as_percent_of_the_mean_size": 16.0, "mean_absolute_difference_in_changes_between_members_as_percent_of_their_mean_size": 33.3}, "HSE06 against r²SCAN+rVV10": {"on_each_member's_sign": {"agree": 3, "disagree": 0}, "on_each_pair's_order": {"agree": 1, "disagree": 0, "too_close_to_tell": 2}, "mean_difference": 17.7, "mean_absolute_difference_as_percent_of_the_mean_size": 14.7, "mean_absolute_difference_in_changes_between_members_as_percent_of_their_mean_size": 38.9}}}, {"quantity": "the film's gap, in eV", "methods_and_checks": ["Single points, in VASP unless another code is named, on r²SCAN+rVV10 structures that the learned potential PET-MAD searched, at 0 K with static nuclei. One-shot HSE06 is HSE06's energy and levels on r²SCAN+rVV10's orbitals, without self-consistency. The crystals' ionisation energies in HSE06, one-shot or self-consistent, against 9 from photoemission on oxides and GaN: 7% off on average (our mark is 10%), and 3 are too large in size; the changes between them are 71% off (mark 50%), and 24 of 27 go the right way. This missed our marks. A search with twice the effort, from another seed, found a lower form, by over 0.02 J/m², in 3 of 34 films with an ending or moved ions that keep their phase. The largest gain was 0.09 J/m², or 8% of their mean surface energy. The records give the forms so found, but a film with no such start may have missed as much. With hydrogen on the faces, the levels depend on which of several nearly tied arrangements is lowest. In 33 of our first 94 watered films with several forms, those within 0.1 eV of each other differed by over 0.5 eV in the vacuum's step, and by up to 1.9 eV, or 30% of an ionisation energy. One-shot gaps are wider than self-consistent ones by 10% in TiO2, 32% in CeO2, and within 5% of them in our other compounds that had both."], "members": [{"member": "HfO2", "note": "The first empty level of the film lies so near the vacuum's that it may be a state of the vacuum.", "r²SCAN+rVV10": 3.78, "one-shot HSE06": 4.39, "HSE06": 4.3}, {"member": "ZrO2", "note": "The first empty level of the film lies so near the vacuum's that it may be a state of the vacuum.", "r²SCAN+rVV10": 3.88, "one-shot HSE06": 4.5, "HSE06": 4.42}, {"member": "Hf0.5Zr0.5O2", "note": "The first empty level of the film lies so near the vacuum's that it may be a state of the vacuum.", "r²SCAN+rVV10": 3.66, "one-shot HSE06": 4.28, "HSE06": 4.19}], "agreement": {"margin": 0.05, "all methods": {"on_each_member's_sign": {"agree": 3, "disagree": 0}, "on_each_pair's_order": {"agree": 3, "disagree": 0}}, "one-shot HSE06 against r²SCAN+rVV10": {"on_each_member's_sign": {"agree": 3, "disagree": 0}, "on_each_pair's_order": {"agree": 3, "disagree": 0}, "mean_difference": 0.617, "mean_absolute_difference_as_percent_of_the_mean_size": 16.3, "mean_absolute_difference_in_changes_between_members_as_percent_of_their_mean_size": 4.5}, "HSE06 against r²SCAN+rVV10": {"on_each_member's_sign": {"agree": 3, "disagree": 0}, "on_each_pair's_order": {"agree": 3, "disagree": 0}, "mean_difference": 0.53, "mean_absolute_difference_as_percent_of_the_mean_size": 14.0, "mean_absolute_difference_in_changes_between_members_as_percent_of_their_mean_size": 9.1}}}, {"quantity": "the crystal's ionisation energy through the film's faces, as their mean, in eV", "methods_and_checks": ["Single points, in VASP unless another code is named, on r²SCAN+rVV10 structures that the learned potential PET-MAD searched, at 0 K with static nuclei. One-shot HSE06 is HSE06's energy and levels on r²SCAN+rVV10's orbitals, without self-consistency. The crystals' ionisation energies in HSE06, one-shot or self-consistent, against 9 from photoemission on oxides and GaN: 7% off on average (our mark is 10%), and 3 are too large in size; the changes between them are 71% off (mark 50%), and 24 of 27 go the right way. This missed our marks. A search with twice the effort, from another seed, found a lower form, by over 0.02 J/m², in 3 of 34 films with an ending or moved ions that keep their phase. The largest gain was 0.09 J/m², or 8% of their mean surface energy. The records give the forms so found, but a film with no such start may have missed as much. With hydrogen on the faces, the levels depend on which of several nearly tied arrangements is lowest. In 33 of our first 94 watered films with several forms, those within 0.1 eV of each other differed by over 0.5 eV in the vacuum's step, and by up to 1.9 eV, or 30% of an ionisation energy. One-shot gaps are wider than self-consistent ones by 10% in TiO2, 32% in CeO2, and within 5% of them in our other compounds that had both."], "members": [{"member": "HfO2", "note": "The first empty level of the film lies so near the vacuum's that it may be a state of the vacuum.", "r²SCAN+rVV10": 4.55, "one-shot HSE06": 5.29, "HSE06": 5.21}, {"member": "ZrO2", "note": "The first empty level of the film lies so near the vacuum's that it may be a state of the vacuum.", "r²SCAN+rVV10": 4.66, "one-shot HSE06": 5.39, "HSE06": 5.32}, {"member": "Hf0.5Zr0.5O2", "note": "The first empty level of the film lies so near the vacuum's that it may be a state of the vacuum.", "r²SCAN+rVV10": 4.6, "one-shot HSE06": 5.34, "HSE06": 5.26}], "agreement": {"margin": 0.05, "all methods": {"on_each_member's_sign": {"agree": 3, "disagree": 0}, "on_each_pair's_order": {"agree": 1, "disagree": 0, "too_close_to_tell": 2}}, "one-shot HSE06 against r²SCAN+rVV10": {"on_each_member's_sign": {"agree": 3, "disagree": 0}, "on_each_pair's_order": {"agree": 1, "disagree": 0, "too_close_to_tell": 2}, "mean_difference": 0.737, "mean_absolute_difference_as_percent_of_the_mean_size": 16.0, "mean_absolute_difference_in_changes_between_members_as_percent_of_their_mean_size": 9.1}, "HSE06 against r²SCAN+rVV10": {"on_each_member's_sign": {"agree": 3, "disagree": 0}, "on_each_pair's_order": {"agree": 2, "disagree": 0, "too_close_to_tell": 1}, "mean_difference": 0.66, "mean_absolute_difference_as_percent_of_the_mean_size": 14.3, "mean_absolute_difference_in_changes_between_members_as_percent_of_their_mean_size": 0.0}}}, {"quantity": "the energy of the change from the bare film, against free NH3 at 0 K, in eV for each (NH3 taken up)", "methods_and_checks": ["Single points, in VASP unless another code is named, on r²SCAN+rVV10 structures that the learned potential PET-MAD searched, at 0 K with static nuclei. One-shot HSE06 is HSE06's energy and levels on r²SCAN+rVV10's orbitals, without self-consistency. r²SCAN+rVV10's adsorption energies of water, with no vibrations, against 10 heats measured on oxides' powders: 39% off on average (our mark is 25%), and 10 are too large in size; the changes between them are 59% off (mark 50%), and 26 of 33 go the right way. This missed our marks. r²SCAN+rVV10's adsorption energies of water and ammonia, with no vibrations, against 6 from thermal desorption off single faces of TiO2 and MgO: 24% off on average (our mark is 25%), and 5 are too large in size; the changes between them are 40% off (mark 50%), and 6 of 6 go the right way. This met our marks. r²SCAN+rVV10's surface energies with water, against 7 measured on powders: 62% off on average (our mark is 25%), and 0 are too large in size; the changes between them are 92% off (mark 50%), and 13 of 17 go the right way. This missed our marks. A search with twice the effort, from another seed, found a lower form, by over 0.02 J/m², in 3 of 34 films with an ending or moved ions that keep their phase. The largest gain was 0.09 J/m², or 8% of their mean surface energy. The records give the forms so found, but a film with no such start may have missed as much."], "members": [{"member": "HfO2", "note": "The first empty level of the film lies so near the vacuum's that it may be a state of the vacuum.", "r²SCAN+rVV10": -1.301, "r²SCAN": -1.091, "PBEsol": -1.14, "LDA": -1.608, "one-shot HSE06": -0.904, "HSE06": -0.905}, {"member": "ZrO2", "note": "The first empty level of the film lies so near the vacuum's that it may be a state of the vacuum.", "r²SCAN+rVV10": -1.179, "r²SCAN": -0.979, "PBEsol": -1.041, "LDA": -1.503, "one-shot HSE06": -0.824, "HSE06": -0.829}, {"member": "Hf0.5Zr0.5O2", "note": "The first empty level of the film lies so near the vacuum's that it may be a state of the vacuum.", "r²SCAN+rVV10": -1.237, "r²SCAN": -1.033, "PBEsol": -1.089, "LDA": -1.55, "one-shot HSE06": -0.863, "HSE06": -0.866}], "agreement": {"margin": 0.03, "all methods": {"on_each_member's_sign": {"agree": 3, "disagree": 0}, "on_each_pair's_order": {"agree": 3, "disagree": 0}}, "r²SCAN against r²SCAN+rVV10": {"on_each_member's_sign": {"agree": 3, "disagree": 0}, "on_each_pair's_order": {"agree": 3, "disagree": 0}, "mean_difference": 0.205, "mean_absolute_difference_as_percent_of_the_mean_size": 16.5, "mean_absolute_difference_in_changes_between_members_as_percent_of_their_mean_size": 8.2}, "PBEsol against r²SCAN+rVV10": {"on_each_member's_sign": {"agree": 3, "disagree": 0}, "on_each_pair's_order": {"agree": 3, "disagree": 0}, "mean_difference": 0.149, "mean_absolute_difference_as_percent_of_the_mean_size": 12.0, "mean_absolute_difference_in_changes_between_members_as_percent_of_their_mean_size": 18.9}, "LDA against r²SCAN+rVV10": {"on_each_member's_sign": {"agree": 3, "disagree": 0}, "on_each_pair's_order": {"agree": 3, "disagree": 0}, "mean_difference": -0.315, "mean_absolute_difference_as_percent_of_the_mean_size": 25.4, "mean_absolute_difference_in_changes_between_members_as_percent_of_their_mean_size": 13.9}, "one-shot HSE06 against r²SCAN+rVV10": {"on_each_member's_sign": {"agree": 3, "disagree": 0}, "on_each_pair's_order": {"agree": 3, "disagree": 0}, "mean_difference": 0.375, "mean_absolute_difference_as_percent_of_the_mean_size": 30.3, "mean_absolute_difference_in_changes_between_members_as_percent_of_their_mean_size": 34.4}, "HSE06 against r²SCAN+rVV10": {"on_each_member's_sign": {"agree": 3, "disagree": 0}, "on_each_pair's_order": {"agree": 3, "disagree": 0}, "mean_difference": 0.372, "mean_absolute_difference_as_percent_of_the_mean_size": 30.1, "mean_absolute_difference_in_changes_between_members_as_percent_of_their_mean_size": 37.7}}}, {"quantity": "the mean surface stress, in N/m", "methods_and_checks": ["Single points, in VASP unless another code is named, on r²SCAN+rVV10 structures that the learned potential PET-MAD searched, at 0 K with static nuclei. One-shot HSE06 is HSE06's energy and levels on r²SCAN+rVV10's orbitals, without self-consistency. It hasn't been checked against measurements. A search with twice the effort, from another seed, found a lower form, by over 0.02 J/m², in 3 of 34 films with an ending or moved ions that keep their phase. The largest gain was 0.09 J/m², or 8% of their mean surface energy. The records give the forms so found, but a film with no such start may have missed as much."], "members": [{"member": "HfO2", "note": "The first empty level of the film lies so near the vacuum's that it may be a state of the vacuum.", "r²SCAN+rVV10": -0.97}, {"member": "ZrO2", "note": "The first empty level of the film lies so near the vacuum's that it may be a state of the vacuum.", "r²SCAN+rVV10": -0.84}, {"member": "Hf0.5Zr0.5O2", "note": "The first empty level of the film lies so near the vacuum's that it may be a state of the vacuum.", "r²SCAN+rVV10": -0.92}]}]}